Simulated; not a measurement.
{"formula": "Fe6Pd12Au", "space_group": "R-3", "property": "Mössbauer parameters", "of": {"nucleus": "197Au"}, "method": {"name": "r²SCAN", "program": "dft", "known_error": "Those of linear gold(I) were 11 to 38% too small, and those of square-planar gold(III) up to 1.9 mm/s off, most of all where the measured one is near zero. These runs use the DFT code's usual PAW data, as the ground state did."}, "notes": ["The hyperfine field rests on the calculated magnetic order, leaves out its orbital and dipolar parts, which can be as large, and isn't given as a value. It has hardly been tested at this nucleus, and may be several times off.", "Spin–orbit coupling is left out, which can move the gradients at and beside Au. In our tests it moved some heavy elements' by next to nothing, and Bi's in Bi₂Se₃ by over half.", "The gradients are those of the magnetic state, whose order, uneven filling of the orbitals or slight distortion can give a site a gradient or an asymmetry that the structure's symmetry forbids.", "The remaining notes are on the crystal's structure and ground state.", "r²SCAN puts the magnetic metals Cr, Fe and Co too low in energy beside many of their compounds, so one that has been made can seem unstable, most of all where that element is among its competing phases.", "r²SCAN can give a metal moments that are too large, or that the real one lacks, and can choose the wrong order."], "structure": {"cell": {"a": 11.917, "c": 6.674}, "sites": [["Fe", "18f", 0.0282, 0.2759, 0.3376], ["Pd", "18f", 0.0067, 0.1412, 0.6604], ["Pd", "18f", 0.0638, 0.5587, 0.6721], ["Au", "3a", 0, 0, 0]], "relaxed_in": "r²SCAN", "starting_structure": "a calculated one from the Alexandria database"}, "values": {"sites": {"Au": {"isomer_shift_mm_per_s": null, "quadrupole_splitting_mm_per_s": 0.31, "Vzz_1e21_V_per_m2": 2.91, "asymmetry": 0, "Vzz_axis": "along c", "contact_hyperfine_field_T": null}}}, "ground_state": {"method": "r²SCAN", "program": "dft", "energy_above_hull_meV_per_atom": 40, "magnetic_order": "ferromagnetic"}, "notes_on_the_results": {"notes": ["The parameters are for atoms at rest. Velocities are for the γ ray of 77.3 keV. The splitting has the sign of eQVzz, for the ground level's tabulated quadrupole moment Q of +547 mb (Stone, IAEA, INDC(NDS)-0833, 2021).", "At Au the isomer shift comes out as +1.50 mm/s.", "At Au the calculation gives a contact hyperfine field of −20.8 T, counted as positive along the crystal's net spin moment.", "By Löwdin's projections in the DFT code, Au's d orbitals hold 9.70 electrons, and dxy + dx²−y² − (dxz + dyz)/2 − dz² is 0.00, with z along the axis of Vzz. These counts move charge from anions to cations, so they compare only between sites with like neighbours, and to about 0.03 electron. A positive imbalance makes Vzz more positive, but uneven p orbitals, which aren't counted, often outweigh it.", "The isomer shift is against a source in Pt, from the density at the nucleus by a straight line that is fitted to the measured shifts of 12 sites. It misses those by nearly a fifth of their range, so the shift isn't given as a value."]}, "run_times": {"this_property": ["r²SCAN single point with electric field gradients (19 atoms, 756 k-points, spin-polarised): 7.0 min on 16 vCPUs (Intel Xeon).", "r²SCAN single point with electric field gradients on a coarser k-mesh as a check (19 atoms, 392 k-points, spin-polarised): 2.6 min on 16 vCPUs (Intel Xeon).", "r²SCAN single point (19 atoms, 392 k-points, spin-polarised): 3.1 min on 16 vCPUs (Intel Xeon).", "Together these used 3.4 vCPU-hours."]}}